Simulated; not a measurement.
{"formula": "Ba2Au3In4Sb", "space_group": "P-4m2", "property": "orbital make-up of the electronic states", "method": {"name": "r²SCAN, with Löwdin's projections of the states", "program": "our DFT code", "known_error": "In our tests on 61 crystals, our DFT code and VASP agreed within 0.05 eV on a centre and 1 point on a share nine times in ten, but another choice of orbitals often changes a share by 10 to 60% of itself, and typically moves a centre by 0.1 eV, or by 0.3 for an early metal's d and 0.7 for a metal's p."}, "notes": ["Our DFT code projects the states on free atoms' orbitals, made orthogonal by Löwdin's method, and our own script averages over energy, so counts and shares are approximate.", "A shell's centre is the mean energy of the middle 80% of its filled states, over all its element's atoms, and its marks are the means around their 10% and 90% points. Its count includes its share of the bonds, so a formally empty shell has one too.", "Energies are from the Fermi level, and states are counted down to −12 eV, or −17 for Ba 5p, In 5s, In 5p, Sb 5s and Sb 5p. A shell may have gaps between its marks, so its centre is a mean and needn't be a level. Weight in a distant band can pull a mark far out, and the centre too.", "Densities of states are of both spins, and are converged to about 5%, except beside narrow peaks and in dips. Those at the Fermi level are averaged over about 0.1 eV, so beside a steep edge they take in its tail.", "The rest of the states lies in shells that aren't named, such as most elements' outer s, or in no orbital, as between the atoms. Most metals' empty p shells aren't projected on, so their neighbours' counts and shares take in part of that weight.", "The empty d shell of Ba is projected on for the shares, and not for the counts.", "The d shell of Ba is wide enough to take in part of the neighbours' states, so its weight at the Fermi level can be too high.", "These states are calculated without spin–orbit coupling, which would split Au 5d, Ba 5p, In 5p and Sb 5p."], "structure": {"cell": {"a": 4.894, "c": 11.461}, "sites": [["Ba", "2g", 0, 0.5, 0.2491], ["Au", "1a", 0, 0, 0], ["Au", "2g", 0, 0.5, 0.6227], ["In", "1c", 0.5, 0.5, 0.5], ["In", "1d", 0, 0, 0.5], ["In", "2g", 0, 0.5, 0.8611], ["Sb", "1b", 0.5, 0.5, 0]], "relaxed_in": "r²SCAN", "starting_structure": "a calculated one from the Alexandria database"}, "values": {"filled_shells": {"Ba 5p": {"electrons_per_atom": 6.0, "centre_eV": -13.93, "lower_mark_eV": -14.0, "upper_mark_eV": -13.6}, "Au 5d": {"electrons_per_atom": 9.7, "centre_eV": -4.6, "lower_mark_eV": -5.4, "upper_mark_eV": -3.7}, "In 5s": {"electrons_per_atom": 1.4, "centre_eV": -5.33, "lower_mark_eV": -8.2, "upper_mark_eV": -1.4}, "In 5p": {"electrons_per_atom": 2.3, "centre_eV": -2.8, "lower_mark_eV": -7.7, "upper_mark_eV": -0.3}, "Sb 5s": {"electrons_per_atom": 1.6, "centre_eV": -9.43, "lower_mark_eV": -10.9, "upper_mark_eV": -3.6}, "Sb 5p": {"electrons_per_atom": 3.6, "centre_eV": -3.28, "lower_mark_eV": -6.8, "upper_mark_eV": -0.8}}, "states_at_the_fermi_level_per_eV_per_atom": 0.39, "mean_states_per_eV_per_atom_in_ranges_from_the_fermi_level": {"−1.5 to 0 eV": 0.44, "−0.3 to 0 eV": 0.5, "0 to 0.3 eV": 0.37, "0 to 1.5 eV": 0.34}, "shares_at_the_fermi_level_percent": {"In 5p": 44, "Ba 5d": 25, "Sb 5p": 9, "Au 5d": 6, "In 5s": 4, "Sb 5s": 1, "the rest": 11}, "states_at_the_fermi_level_per_eV_per_atom_of_its_element": {"Ba 5d": 0.49, "Au 5d": 0.077, "In 5s": 0.042, "In 5p": 0.43, "Sb 5s": 0.024, "Sb 5p": 0.35}}, "ground_state": {"method": "r²SCAN", "program": "our DFT code", "energy_above_hull_meV_per_atom": 77, "magnetic_order": "none"}, "notes_on_the_results": {"notes": ["Within 1.5 eV of the Fermi level the density of states, per eV and atom and averaged over about 0.1 eV, is highest (0.65) at −0.30 eV. It stays above half of that from −0.83 to +0.72 eV. Within 1.5 eV of the Fermi level it is lowest (0.21) at −0.95 eV."]}, "run_times": {"this_property": ["Our DFT code, r²SCAN single point with density of states, 2 runs (10 atoms, 147 k-points, 1,176-point k-mesh for the density of states): 39 to 42 s each on 16 vCPUs (AMD EPYC).", "Of these, the runs added for the analysis of the shells (methods run: r²SCAN) used 10 vCPU-minutes.", "Of these, the runs added for the analysis of the Fermi level (methods run: r²SCAN) used 11 vCPU-minutes.", "A calculation may also rest on runs that weren't added for it."]}}